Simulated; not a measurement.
{"formula": "Ra4CaS5", "space_group": "R-3m", "property": "refractive index and optical absorption", "method": {"name": "r²SCAN+rVV10 by independent particles, moved to HSE06's gap, without excitons, local fields, phonons or spin–orbit coupling", "program": "dft", "known_error": "In our tests on 54 crystals with direct gaps over 1.2 eV, it missed the refractive index measured below the gap by 3% on average, while Abbe numbers were about a quarter too high, and absorption near the edge was often only half the measured."}, "notes": ["The onsets share the error of HSE06's gap. In our tests on 150 semiconductors to which it gave 1 to 4 eV, HSE06 missed the measured gap by 0.3 eV on average, and was up to about 1 eV too narrow in ionic ones.", "Coordinates of k are in the reciprocal axes of the conventional cell.", "The remaining notes are on the crystal's structure and ground state.", "Nearly all the compounds of Ra from which the hull is built are copies of like elements' compounds, so a missing competing phase is likelier than usual.", "The gap in r²SCAN+rVV10 is typically 20 to 30% too narrow, by our tests."], "caution": "Some of these results are doubtful; see the notes after them.", "structure": {"cell": {"a": 4.517, "c": 55.854}, "sites": [["Ra", "6c", 0, 0, 0.2017], ["Ra", "6c", 0, 0, 0.3949], ["Ca", "3a", 0, 0, 0], ["S", "3b", 0, 0, 0.5], ["S", "6c", 0, 0, 0.0966], ["S", "6c", 0, 0, 0.3068]], "relaxed_in": "r²SCAN+rVV10", "starting_structure": "a guess, made by putting other elements into another crystal's structure, with its cell estimated from like compounds, by learned potentials and a fit to DFT's volumes"}, "values": {"refractive_index_at_long_wavelengths": 2.11, "electronic_permittivity": 4.43, "refractive_index_at_589_nm": 2.2, "refractive_index_at_589_nm_by_polarisation": {"across c": 2.19, "along c": 2.21}, "birefringence_at_long_wavelengths": 0.009, "birefringence_at_589_nm": 0.015, "abbe_number": 16, "onset_of_direct_absorption_at_1_per_μm_eV": 3.34, "onset_above_band_gap_eV": 0.17, "onset_of_direct_absorption_at_10_per_μm_eV": 3.87, "direct_absorption_at_589_nm_per_μm": 0, "efficiency_of_an_ideal_solar_cell_0.5_μm_thick_by_direct_absorption_percent": 1.9}, "ground_state": {"method": "r²SCAN+rVV10", "program": "dft", "energy_above_hull_meV_per_atom": 51, "magnetic_order": "none"}, "notes_on_the_results": {"notes": ["Every transition is moved up by 0.63 eV, which makes the least direct gap 3.34 eV, as in HSE06. The band gap in HSE06 is 3.17 eV, and without phonons nothing is absorbed between the two.", "The transition across r²SCAN+rVV10's least direct gap, at the zone-boundary point k = (0, 0.5, 1), is allowed: its Kane energy 2|p|²/m is 1.90 eV, as a mean over polarisations (1.8 across c and 2.2 along c). That is summed over the 2 transitions within about 0.03 eV of the lowest.", "The polarisations' onsets lie close together: their spread, from where one reaches 1 per μm to where all do, is 0.01 eV.", "Up to 10 eV, the mean ε₂, smoothed by 0.1 eV, has a peak of 6.5 at 8.2 eV.", "Sunlight (AM1.5G) offers 1.2 mA/cm² above the band gap of 3.17 eV, of which a film 500 nm thick on a mirror, with no reflection at its front, absorbs 0.7 by direct transitions. With only the radiative loss of a perfect absorber with that gap, a film's efficiency would be 1.9%.", "Spin–orbit coupling, which is left out, narrows the least direct gap by 0.18 eV, and may move the onsets by as much."]}, "run_times": {"this_property": ["HSE06 single point with band energies (10 atoms, 25 k-points, bands at 3 k-points): 22 s on 16 vCPUs (Intel Xeon).", "r²SCAN+rVV10 single point with independent-particle optics, 2 runs (10 atoms, 64 k-points): 60 s (1 k-point for the optics, 49 empty bands) and 8.2 min (82 empty bands, k·p interpolation between the k-points) on 4 vCPUs (Intel Xeon).", "Together these used 43 vCPU-minutes."]}}